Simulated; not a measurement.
{"formula": "TiPd", "space_group": "Pmma", "property": "relaxed structure and ground state", "method": {"name": "SCAN", "program": "VASP 6.6.1", "in_general": "The crystal is relaxed with density functional theory in VASP, a plane-wave PAW code, using SCAN, a meta-GGA functional, with spin. DFT starts from a learned potential's guess (PET-MAD or PET-OMat) where that lies near the starting structure, and from the starting structure too where the guess goes far. A few collinear magnetic orders are tried wherever a moment survives, and the relaxation keeps the starting symmetry unless such an order lowers it. All this is at 0 K, for perfectly ordered crystals, without zero-point energy, spin–orbit coupling, a Hubbard U or long-range dispersion forces. VASP gives the energies, forces and stresses, and our own optimiser moves the atoms and the cell, with the stress corrected for the finite cutoff."}, "values": {"volume_Å3_per_atom": 15.29, "density_g_per_cm3": 8.38, "formation_energy_eV_per_atom": -0.645, "band_gap_eV": 0.0, "magnetic_order": "antiferromagnetic", "net_spin_moment_μB_per_formula_unit": 0.0, "largest_atomic_spin_moment_μB": 0.37}, "structure": {"cell": {"a": 4.545, "b": 2.78, "c": 4.839}, "sites": [["Ti", "2e", 0.25, 0, 0.2044], ["Pd", "2f", 0.25, 0.5, 0.6863]], "relaxed_in": "SCAN", "starting_structure": "a calculated one from the Materials Project", "before_relaxation": {"space_group": "Pmma", "cell": {"a": 4.57, "b": 2.775, "c": 4.876}, "sites": [["Ti", "2e", 0.25, 0, 0.2025], ["Pd", "2f", 0.25, 0.5, 0.6866]]}}, "notes_on_the_results": {"notes": ["Relaxed TiPd: space group Pmma, 4 atoms in the primitive cell, 15.29 Å³ per atom, 8.38 g/cm³", "Neighbours: Ti has 8 Pd (2 at 2.71, 4 at 2.72 and 2 at 2.87 Å) and 4 Ti (2 at 2.78 and 2 at 3.01 Å) [anticuboctahedron]. Pd has 8 Ti (2 at 2.71, 4 at 2.72 and 2 at 2.87 Å) and 4 Pd (2 at 2.78 and 2 at 2.90 Å) [anticuboctahedron].", "Formation energy: −0.645 eV per atom, from ω-Ti (space group P6/mmm, ferrimagnetic in SCAN, unlike the real metal; SCAN puts this form 27 meV per atom lower than hcp Ti) and fcc Pd (space group Fm-3m, ferromagnetic in SCAN, unlike the real metal).", "Magnetism: undecided, since the lowest states are too close to rank with confidence. One has a net moment of 0.5 μB per formula unit, and the results here are for another, which is antiferromagnetic, with no net moment. Spins are parallel out to 2.78 Å, and opposed in all of the Ti–Ti pairs at 3.01 Å and in none at 3.65 Å. The spins form (001) layers 2.0 to 2.9 Å apart, two up and two down. The moments within atomic spheres, whose radii are about 0.4 of each atom's shortest bond and so grow with it, are Ti ±0.37 μB. DFT often gives a metal weak moments that the real one lacks, so these may not be real.", "This is the lowest state found from 13 collinear starts. On the structure relaxed from parallel spins, rougher runs with fewer k-points give the states these energies in meV per Ti, by the share of Ti–Ti pairs that are opposed: none at 3.00 Å, all at 3.66 Å and all at 4.83 Å, −4.3; half at 3.00 Å, half at 3.66 Å and all at 4.83 Å, −3.5; this order (all at 3.00 Å, none at 3.66 Å and all at 4.83 Å), −2.8; half at 3.00 Å, half at 3.66 Å and none at 4.83 Å, −0.1; parallel, 0. With each relaxed and with the full k-points, this state lies 3.8 meV per Ti below parallel spins. The order that is lowest in the list ends 0.2 meV per Ti above this one. The list leaves out further states, from +0.3 up.", "Band gap (SCAN): none, so it is a metal. The density of states at the Fermi level, averaged over about 0.1 eV, is 0.91 per eV per atom."]}, "run_times": {"this_calculation": ["VASP, SCAN single point, 13 runs (light settings): from 2.2 min (4 atoms, 72 k-points, spin-polarised) to 25 min (8 atoms, 192 k-points, spin-polarised) on 4 vCPUs, summing to 2.3 h.", "VASP, SCAN single point, 6 runs (8 atoms, spin-polarised): from 4.8 min (192 k-points, light settings) to 22 min (896 k-points) on 16 vCPUs, summing to 69 min.", "The learned potential PET-OMat, finite-difference Hessian to precondition DFT's relaxation, 5 runs: from 9 s (4 atoms) to 12 s (8 atoms) on 4 vCPUs (AMD EPYC), summing to 54 s.", "VASP, SCAN relaxation, 3 runs (spin-polarised): from 4.8 min (4 atoms, 320 k-points, 3 steps) to 34 min (4 atoms, 1,792 k-points, 3 steps) on 16 vCPUs, summing to 56 min.", "VASP, SCAN relaxation, 2 runs (8 atoms, 896 k-points, spin-polarised, 3 steps): 22 to 29 min each on 32 vCPUs (AMD EPYC).", "VASP, SCAN single point with band energies (8 atoms, 896 k-points, bands at 179 k-points, spin-polarised): 28 min on 16 vCPUs (Intel Xeon).", "Together these used 77 vCPU-hours."]}}